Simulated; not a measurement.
{"series": "A metal's adatom takes a ligand from the terrace and desorbs (the metal and its face: Al on NiAl(110); the atoms of that element that it already has: 2; its other ligands, which are O atoms: 0; the atoms of that element on the cell's terrace: 4)", "what_changes": "the element that it takes", "about": "These values are gathered from the members' own records, and the series may have further members that aren't given here. A pair of members is compared in the methods that have both. The methods disagree on it if two put it in opposite orders, each by more than any stated margin, and it's otherwise too close to tell if one is within that margin. Signs are counted likewise. A percentage is null where the mean size is within the margin. Agreement between methods doesn't show that they're right.", "quantities": [{"quantity": "the barrier to the ligand's uptake, from the lowest earlier minimum, in eV", "methods_and_checks": ["Plane-wave PAW DFT on slabs in the DFT code, with no zero-point terms. A learned potential proposed the structures, r²SCAN+rVV10 converged them, and any other method is a single point on those. This sort of step hasn't been checked against measurements. In a related check of 14 measured bonds of H, O, Cl and I atoms to metals, r²SCAN+rVV10 overbound by a mean 12% (28% in the four with a halogen), where RPBE erred by 5%. RPBE has no dispersion term, so can put a state that dispersion binds, as it does a large adsorbed molecule, far too high. The methods' agreement is therefore also counted without it. Each member's path starts from just one arrangement. So a difference of several tenths of an eV, or as much as a barrier itself, may only reflect the side from which the ligand comes, or a missed path."], "members": [{"member": "F", "note": "The barrier's saddle is that of the approach across the terrace, with the new bond's atoms still 3.1 Å apart.", "r²SCAN+rVV10": 0.05, "rev-vdW-DF2": -0.02, "RPBE": -0.11}, {"member": "Cl", "note": "It counts from a form of the surface 0.13 eV below the prepared one.", "r²SCAN+rVV10": 0.4, "rev-vdW-DF2": 0.42, "RPBE": 0.43}], "agreement": {"margin": 0.03, "all methods but RPBE": {"on_each_member's_sign": {"agree": 1, "disagree": 0, "too_close_to_tell": 1}, "on_each_pair's_order": {"agree": 1, "disagree": 0}}, "all methods": {"on_each_member's_sign": {"agree": 1, "disagree": 1}, "on_each_pair's_order": {"agree": 1, "disagree": 0}}, "rev-vdW-DF2 against r²SCAN+rVV10": {"on_each_member's_sign": {"agree": 1, "disagree": 0, "too_close_to_tell": 1}, "on_each_pair's_order": {"agree": 1, "disagree": 0}, "mean_difference": -0.025, "mean_absolute_difference_as_percent_of_the_mean_size": 20.0, "mean_absolute_difference_in_changes_between_members_as_percent_of_their_mean_size": 25.7}, "RPBE against r²SCAN+rVV10": {"on_each_member's_sign": {"agree": 1, "disagree": 1}, "on_each_pair's_order": {"agree": 1, "disagree": 0}, "mean_difference": -0.065, "mean_absolute_difference_as_percent_of_the_mean_size": 42.2, "mean_absolute_difference_in_changes_between_members_as_percent_of_their_mean_size": 54.3}}}, {"quantity": "the reaction energy of the ligand's uptake, to the lowest adsorbed product found, in eV", "methods_and_checks": ["Plane-wave PAW DFT on slabs in the DFT code, with no zero-point terms. A learned potential proposed the structures, r²SCAN+rVV10 converged them, and any other method is a single point on those. This sort of step hasn't been checked against measurements. In a related check of 14 measured bonds of H, O, Cl and I atoms to metals, r²SCAN+rVV10 overbound by a mean 12% (28% in the four with a halogen), where RPBE erred by 5%. RPBE has no dispersion term, so can put a state that dispersion binds, as it does a large adsorbed molecule, far too high. The methods' agreement is therefore also counted without it."], "members": [{"member": "F", "r²SCAN+rVV10": -0.82, "rev-vdW-DF2": -0.98, "RPBE": -1.1}, {"member": "Cl", "note": "It counts from a form of the surface 0.13 eV below the prepared one.", "r²SCAN+rVV10": -0.03, "rev-vdW-DF2": -0.08, "RPBE": -0.16}], "agreement": {"margin": 0.03, "all methods but RPBE": {"on_each_member's_sign": {"agree": 1, "disagree": 0, "too_close_to_tell": 1}, "on_each_pair's_order": {"agree": 1, "disagree": 0}}, "all methods": {"on_each_member's_sign": {"agree": 1, "disagree": 0, "too_close_to_tell": 1}, "on_each_pair's_order": {"agree": 1, "disagree": 0}}, "rev-vdW-DF2 against r²SCAN+rVV10": {"on_each_member's_sign": {"agree": 1, "disagree": 0, "too_close_to_tell": 1}, "on_each_pair's_order": {"agree": 1, "disagree": 0}, "mean_difference": -0.105, "mean_absolute_difference_as_percent_of_the_mean_size": 24.7, "mean_absolute_difference_in_changes_between_members_as_percent_of_their_mean_size": 13.9}, "RPBE against r²SCAN+rVV10": {"on_each_member's_sign": {"agree": 1, "disagree": 0, "too_close_to_tell": 1}, "on_each_pair's_order": {"agree": 1, "disagree": 0}, "mean_difference": -0.205, "mean_absolute_difference_as_percent_of_the_mean_size": 48.2, "mean_absolute_difference_in_changes_between_members_as_percent_of_their_mean_size": 19.0}}}, {"quantity": "the desorption energy of the lowest adsorbed product found, in eV", "methods_and_checks": ["Plane-wave PAW DFT on slabs in the DFT code, with no zero-point terms. A learned potential proposed the structures, r²SCAN+rVV10 converged them, and any other method is a single point on those. This sort of step hasn't been checked against measurements. In a related check of 14 measured bonds of H, O, Cl and I atoms to metals, r²SCAN+rVV10 overbound by a mean 12% (28% in the four with a halogen), where RPBE erred by 5%. RPBE has no dispersion term, so can put a state that dispersion binds, as it does a large adsorbed molecule, far too high. The methods' agreement is therefore also counted without it."], "members": [{"member": "F", "r²SCAN+rVV10": 2.26, "rev-vdW-DF2": 1.92, "RPBE": 1.22}, {"member": "Cl", "r²SCAN+rVV10": 2.15, "rev-vdW-DF2": 1.99, "RPBE": 0.89}], "agreement": {"margin": 0.03, "all methods but RPBE": {"on_each_member's_sign": {"agree": 2, "disagree": 0}, "on_each_pair's_order": {"agree": 0, "disagree": 1}}, "all methods": {"on_each_member's_sign": {"agree": 2, "disagree": 0}, "on_each_pair's_order": {"agree": 0, "disagree": 1}}, "rev-vdW-DF2 against r²SCAN+rVV10": {"on_each_member's_sign": {"agree": 2, "disagree": 0}, "on_each_pair's_order": {"agree": 0, "disagree": 1}, "mean_difference": -0.25, "mean_absolute_difference_as_percent_of_the_mean_size": 11.3, "mean_absolute_difference_in_changes_between_members_as_percent_of_their_mean_size": 163.6}, "RPBE against r²SCAN+rVV10": {"on_each_member's_sign": {"agree": 2, "disagree": 0}, "on_each_pair's_order": {"agree": 1, "disagree": 0}, "mean_difference": -1.15, "mean_absolute_difference_as_percent_of_the_mean_size": 52.2, "mean_absolute_difference_in_changes_between_members_as_percent_of_their_mean_size": 200.0}}}, {"quantity": "the reaction energy, to the product in the gas, in eV", "methods_and_checks": ["Plane-wave PAW DFT on slabs in the DFT code, with no zero-point terms. A learned potential proposed the structures, r²SCAN+rVV10 converged them, and any other method is a single point on those. This sort of step hasn't been checked against measurements. In a related check of 14 measured bonds of H, O, Cl and I atoms to metals, r²SCAN+rVV10 overbound by a mean 12% (28% in the four with a halogen), where RPBE erred by 5%. RPBE has no dispersion term, so can put a state that dispersion binds, as it does a large adsorbed molecule, far too high. The methods' agreement is therefore also counted without it."], "members": [{"member": "F", "r²SCAN+rVV10": 1.44, "rev-vdW-DF2": 0.94, "RPBE": 0.12}, {"member": "Cl", "note": "It counts from a form of the surface 0.13 eV below the prepared one.", "r²SCAN+rVV10": 2.13, "rev-vdW-DF2": 1.91, "RPBE": 0.73}], "agreement": {"margin": 0.03, "all methods but RPBE": {"on_each_member's_sign": {"agree": 2, "disagree": 0}, "on_each_pair's_order": {"agree": 1, "disagree": 0}}, "all methods": {"on_each_member's_sign": {"agree": 2, "disagree": 0}, "on_each_pair's_order": {"agree": 1, "disagree": 0}}, "rev-vdW-DF2 against r²SCAN+rVV10": {"on_each_member's_sign": {"agree": 2, "disagree": 0}, "on_each_pair's_order": {"agree": 1, "disagree": 0}, "mean_difference": -0.36, "mean_absolute_difference_as_percent_of_the_mean_size": 20.2, "mean_absolute_difference_in_changes_between_members_as_percent_of_their_mean_size": 40.6}, "RPBE against r²SCAN+rVV10": {"on_each_member's_sign": {"agree": 2, "disagree": 0}, "on_each_pair's_order": {"agree": 1, "disagree": 0}, "mean_difference": -1.36, "mean_absolute_difference_as_percent_of_the_mean_size": 76.2, "mean_absolute_difference_in_changes_between_members_as_percent_of_their_mean_size": 11.6}}}]}